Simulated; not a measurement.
{"formula": "C23H18Ag2N12", "space_group": "P1", "property": "electric field gradients and quadrupole couplings", "method": {"name": "r²SCAN+rVV10", "program": "dft", "known_error": "In our tests on 74 crystals, 83 quadrupole couplings of various elements lay typically 10% from the measured ones, and within 25% four times in five, though small ones can be far off."}, "notes": ["The gradients are for atoms at rest. Vzz is the tensor's principal value of largest size. A coupling is the size of eQVzz/h, for the isotope's tabulated quadrupole moment Q (Stone, IAEA, INDC(NDS)-0833, 2021). A site's number counts its element's sites in the structure's order.", "Our tests had no ²H, and no ¹⁴N in a molecule. Where water or a CH₃, NH₃ or NH₄ group turns, a measured coupling is an average, and can be far smaller.", "The remaining notes are on the crystal's structure and ground state.", "The gap in r²SCAN+rVV10 is typically 20 to 30% too narrow, by our tests."], "caution": "Some of these results are doubtful; see the notes after them.", "values": {"sites": {"Ag1": {"Vzz_1e21_V_per_m2": -9.49, "asymmetry": 0.32}, "Ag2": {"Vzz_1e21_V_per_m2": -8.66, "asymmetry": 0.36}, "C1": {"Vzz_1e21_V_per_m2": -3.4, "asymmetry": 0.08}, "C2": {"Vzz_1e21_V_per_m2": -3.31, "asymmetry": 0.04}, "C3": {"Vzz_1e21_V_per_m2": 0.95, "asymmetry": 0.14}, "C4": {"Vzz_1e21_V_per_m2": -4.48, "asymmetry": 0.01}, "C5": {"Vzz_1e21_V_per_m2": 3.21, "asymmetry": 0.59}, "C6": {"Vzz_1e21_V_per_m2": 3.27, "asymmetry": 0.73}, "C7": {"Vzz_1e21_V_per_m2": 2.7, "asymmetry": 0.5}, "C8": {"Vzz_1e21_V_per_m2": 2.86, "asymmetry": 0.64}, "C9": {"Vzz_1e21_V_per_m2": 3.18, "asymmetry": 0.75}, "C10": {"Vzz_1e21_V_per_m2": -3.2, "asymmetry": 0.01}, "C11": {"Vzz_1e21_V_per_m2": 1.13, "asymmetry": 0.35}, "C12": {"Vzz_1e21_V_per_m2": 3.31, "asymmetry": 0.61}, "C13": {"Vzz_1e21_V_per_m2": 2.67, "asymmetry": 0.83}, "C14": {"Vzz_1e21_V_per_m2": -3.18, "asymmetry": 0.02}, "C15": {"Vzz_1e21_V_per_m2": 2.79, "asymmetry": 0.75}, "C16": {"Vzz_1e21_V_per_m2": 2.85, "asymmetry": 0.65}, "C17": {"Vzz_1e21_V_per_m2": 2.66, "asymmetry": 0.51}, "C18": {"Vzz_1e21_V_per_m2": 3.26, "asymmetry": 0.73}, "C19": {"Vzz_1e21_V_per_m2": 3.22, "asymmetry": 0.59}, "C20": {"Vzz_1e21_V_per_m2": -4.47, "asymmetry": 0.01}, "C21": {"Vzz_1e21_V_per_m2": 0.97, "asymmetry": 0.15}, "C22": {"Vzz_1e21_V_per_m2": -3.29, "asymmetry": 0.04}, "C23": {"Vzz_1e21_V_per_m2": -3.43, "asymmetry": 0.08}, "N1": {"Vzz_1e21_V_per_m2": 5.11, "asymmetry": 0.75, "Vzz_axis": "at 89° to its shortest bond (to C)", "isotope": "14N", "quadrupole_coupling_size_MHz": 2.53, "highest_NQR_line_MHz": 2.37}, "N2": {"Vzz_1e21_V_per_m2": 5.59, "asymmetry": 0.82, "Vzz_axis": "at 89° to its shortest bond (to C)", "isotope": "14N", "quadrupole_coupling_size_MHz": 2.76, "highest_NQR_line_MHz": 2.64}, "N3": {"Vzz_1e21_V_per_m2": 5.67, "asymmetry": 0.82, "Vzz_axis": "at 89° to its shortest bond (to C)", "isotope": "14N", "quadrupole_coupling_size_MHz": 2.8, "highest_NQR_line_MHz": 2.67}, "N4": {"Vzz_1e21_V_per_m2": 5.14, "asymmetry": 0.77, "Vzz_axis": "at 89° to its shortest bond (to C)", "isotope": "14N", "quadrupole_coupling_size_MHz": 2.54, "highest_NQR_line_MHz": 2.39}, "N5": {"Vzz_1e21_V_per_m2": -8.23, "asymmetry": 0.39, "Vzz_axis": "at 58° to its shortest bond (to C)", "isotope": "14N", "quadrupole_coupling_size_MHz": 4.07, "highest_NQR_line_MHz": 3.45}, "N6": {"Vzz_1e21_V_per_m2": -8.26, "asymmetry": 0.39, "Vzz_axis": "at 59° to its shortest bond (to C)", "isotope": "14N", "quadrupole_coupling_size_MHz": 4.08, "highest_NQR_line_MHz": 3.46}, "N7": {"Vzz_1e21_V_per_m2": -10.8, "asymmetry": 0.52, "Vzz_axis": "at 58° to its shortest bond (to C)", "isotope": "14N", "quadrupole_coupling_size_MHz": 5.32, "highest_NQR_line_MHz": 4.67}, "N8": {"Vzz_1e21_V_per_m2": -7.0, "asymmetry": 0.77, "Vzz_axis": "towards a neighbouring C", "isotope": "14N", "quadrupole_coupling_size_MHz": 3.46, "highest_NQR_line_MHz": 3.26}, "N9": {"Vzz_1e21_V_per_m2": -7.02, "asymmetry": 0.79, "Vzz_axis": "towards a neighbouring C", "isotope": "14N", "quadrupole_coupling_size_MHz": 3.47, "highest_NQR_line_MHz": 3.29}, "N10": {"Vzz_1e21_V_per_m2": -10.7, "asymmetry": 0.5, "Vzz_axis": "at 59° to its shortest bond (to C)", "isotope": "14N", "quadrupole_coupling_size_MHz": 5.28, "highest_NQR_line_MHz": 4.61}, "N11": {"Vzz_1e21_V_per_m2": -8.74, "asymmetry": 0.48, "Vzz_axis": "at 59° to its shortest bond (to C)", "isotope": "14N", "quadrupole_coupling_size_MHz": 4.32, "highest_NQR_line_MHz": 3.76}, "N12": {"Vzz_1e21_V_per_m2": -8.24, "asymmetry": 0.38, "Vzz_axis": "at 58° to its shortest bond (to C)", "isotope": "14N", "quadrupole_coupling_size_MHz": 4.07, "highest_NQR_line_MHz": 3.44}, "H1": {"Vzz_1e21_V_per_m2": 2.81, "asymmetry": 0.04, "isotope": "2H", "quadrupole_coupling_size_MHz": 0.194, "highest_NQR_line_MHz": 0.148}, "H2": {"Vzz_1e21_V_per_m2": 2.82, "asymmetry": 0.04, "isotope": "2H", "quadrupole_coupling_size_MHz": 0.195, "highest_NQR_line_MHz": 0.148}, "H3": {"Vzz_1e21_V_per_m2": 2.78, "asymmetry": 0.04, "isotope": "2H", "quadrupole_coupling_size_MHz": 0.192, "highest_NQR_line_MHz": 0.146}, "H4": {"Vzz_1e21_V_per_m2": 2.75, "asymmetry": 0.06, "isotope": "2H", "quadrupole_coupling_size_MHz": 0.19, "highest_NQR_line_MHz": 0.146}, "H5": {"Vzz_1e21_V_per_m2": 2.76, "asymmetry": 0.07, "isotope": "2H", "quadrupole_coupling_size_MHz": 0.191, "highest_NQR_line_MHz": 0.146}, "H6": {"Vzz_1e21_V_per_m2": 2.65, "asymmetry": 0.03, "isotope": "2H", "quadrupole_coupling_size_MHz": 0.183, "highest_NQR_line_MHz": 0.139}, "H7": {"Vzz_1e21_V_per_m2": 2.79, "asymmetry": 0.08, "isotope": "2H", "quadrupole_coupling_size_MHz": 0.193, "highest_NQR_line_MHz": 0.149}, "H8": {"Vzz_1e21_V_per_m2": 2.77, "asymmetry": 0.04, "isotope": "2H", "quadrupole_coupling_size_MHz": 0.191, "highest_NQR_line_MHz": 0.145}, "H9": {"Vzz_1e21_V_per_m2": 2.81, "asymmetry": 0.06, "isotope": "2H", "quadrupole_coupling_size_MHz": 0.194, "highest_NQR_line_MHz": 0.148}, "H10": {"Vzz_1e21_V_per_m2": 2.8, "asymmetry": 0.09, "isotope": "2H", "quadrupole_coupling_size_MHz": 0.194, "highest_NQR_line_MHz": 0.149}, "H11": {"Vzz_1e21_V_per_m2": 2.8, "asymmetry": 0.04, "isotope": "2H", "quadrupole_coupling_size_MHz": 0.194, "highest_NQR_line_MHz": 0.147}, "H12": {"Vzz_1e21_V_per_m2": 2.55, "asymmetry": 0.04, "isotope": "2H", "quadrupole_coupling_size_MHz": 0.176, "highest_NQR_line_MHz": 0.134}, "H13": {"Vzz_1e21_V_per_m2": 2.8, "asymmetry": 0.06, "isotope": "2H", "quadrupole_coupling_size_MHz": 0.194, "highest_NQR_line_MHz": 0.148}, "H14": {"Vzz_1e21_V_per_m2": 2.78, "asymmetry": 0.08, "isotope": "2H", "quadrupole_coupling_size_MHz": 0.192, "highest_NQR_line_MHz": 0.148}, "H15": {"Vzz_1e21_V_per_m2": 2.65, "asymmetry": 0.02, "isotope": "2H", "quadrupole_coupling_size_MHz": 0.183, "highest_NQR_line_MHz": 0.139}, "H16": {"Vzz_1e21_V_per_m2": 2.74, "asymmetry": 0.08, "isotope": "2H", "quadrupole_coupling_size_MHz": 0.189, "highest_NQR_line_MHz": 0.146}, "H17": {"Vzz_1e21_V_per_m2": 2.76, "asymmetry": 0.06, "isotope": "2H", "quadrupole_coupling_size_MHz": 0.191, "highest_NQR_line_MHz": 0.146}, "H18": {"Vzz_1e21_V_per_m2": 2.78, "asymmetry": 0.04, "isotope": "2H", "quadrupole_coupling_size_MHz": 0.192, "highest_NQR_line_MHz": 0.146}}}, "structure": {"cell": {"a": 7.672, "b": 8.268, "c": 10.307, "alpha": 105.32, "beta": 94.55, "gamma": 90.81}, "sites": [["Ag", "1a", 0.0104, -0.0051, -0.0057], ["Ag", "1a", 0.1789, 0.1987, 0.6596], ["C", "1a", 0.2102, 0.3764, 0.0049], ["C", "1a", 0.224, 0.6589, 0.9821], ["C", "1a", 0.2536, 0.3431, 0.3728], ["C", "1a", 0.3073, 0.5232, 0.0126], ["C", "1a", 0.3173, 0.1695, 0.3514], ["C", "1a", 0.3744, 0.9424, 0.4343], ["C", "1a", 0.3883, 0.0843, 0.2322], ["C", "1a", 0.4497, 0.8632, 0.3172], ["C", "1a", 0.4396, 0.0065, 0.8302], ["C", "1a", 0.4879, 0.5321, 0.05], ["C", "1a", 0.5725, 0.3812, 0.7325], ["C", "1a", 0.5798, 0.2297, 0.784], ["C", "1a", 0.5956, 0.9604, 0.885], ["C", "1a", 0.7025, 0.6698, 0.5986], ["C", "1a", 0.7373, 0.1785, 0.8356], ["C", "1a", 0.7451, 0.345, 0.3278], ["C", "1a", 0.8027, 0.1269, 0.4181], ["C", "1a", 0.8232, 0.2629, 0.213], ["C", "1a", 0.8764, 0.0388, 0.3011], ["C", "1a", 0.8819, 0.6744, 0.6396], ["C", "1a", 0.939, 0.8653, 0.283], ["C", "1a", 0.9641, 0.5366, 0.6673], ["C", "1a", 0.9793, 0.8215, 0.6495], ["N", "1a", 0.0348, 0.4232, 0.6914], ["N", "1a", 0.0556, 0.9459, 0.6551], ["N", "1a", 0.1315, 0.2534, 1], ["N", "1a", 0.1529, 0.7709, 0.9559], ["N", "1a", 0.309, 0.0948, 0.4515], ["N", "1a", 0.4318, 0.1401, 0.7801], ["N", "1a", 0.4555, 0.9334, 0.2148], ["N", "1a", 0.5545, 0.67, 0.5643], ["N", "1a", 0.6375, 0.5377, 0.0805], ["N", "1a", 0.7362, 0.2773, 0.4312], ["N", "1a", 0.7453, 0.0457, 0.8855], ["N", "1a", 0.8878, 0.1108, 0.1999], ["H", "1a", -0.039, 0.8349, 0.3795], ["H", "1a", 0.2298, 0.3759, 0.2774], ["H", "1a", 0.1335, 0.3556, 0.4242], ["H", "1a", 0.3664, 0.8821, 0.5151], ["H", "1a", 0.3185, 0.9358, 0.8262], ["H", "1a", 0.351, 0.4331, 0.4377], ["H", "1a", 0.391, 0.142, 0.1491], ["H", "1a", 0.441, 0.4303, 0.7356], ["H", "1a", 0.5057, 0.741, 0.3058], ["H", "1a", 0.6011, 0.8549, 0.929], ["H", "1a", 0.6655, 0.4783, 0.7927], ["H", "1a", 0.6062, 0.3515, 0.6277], ["H", "1a", 0.6894, 0.467, 0.3367], ["H", "1a", 0.7971, 0.0722, 0.5028], ["H", "1a", 0.8418, 0.775, 0.2182], ["H", "1a", 0.8591, 0.2478, 0.8372], ["H", "1a", 0.8342, 0.3203, 0.1308], ["H", "1a", 1.0601, 0.851, 0.2327]], "relaxed_in": "r²SCAN+rVV10", "starting_structure": "a measured one from the Crystallography Open Database"}, "ground_state": {"method": "r²SCAN+rVV10", "program": "dft", "energy_above_hull_meV_per_atom": 310, "magnetic_order": "none"}, "notes_on_the_results": {"notes": ["By Löwdin's projections, N10's p orbital along the axis of Vzz holds 1.62 electrons, and the two across it 1.12 each on average; N11's p orbital along the axis of Vzz holds 1.60 electrons, and the two across it 1.15 each on average; N7's p orbital along the axis of Vzz holds 1.63 electrons, and the two across it 1.11 each on average. These counts move charge from anions to cations, so they compare only between sites with like neighbours, and to about 0.03 electron. In our tests such counts followed large changes of a gradient, but not always those of about 10%.", "Where the asymmetry is near 1, Vzz's sign and axis say little."]}, "run_times": {"this_property": ["r²SCAN+rVV10 single point with electric field gradients (55 atoms, 72 k-points): 48 s on 16 vCPUs (AMD EPYC).", "r²SCAN+rVV10 single point (55 atoms, 72 k-points): 80 s on 16 vCPUs (AMD EPYC).", "Together these used 34 vCPU-minutes."]}}